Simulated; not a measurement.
{"formula": "GdBO3", "space_group": "C2/c", "property": "orbital make-up of the electronic states", "method": {"name": "r²SCAN, with Löwdin's projections of the states", "program": "our DFT code", "known_error": "In our tests on 61 crystals, our DFT code and VASP agreed within 0.05 eV on a centre and 1 point on a share nine times in ten, but another choice of orbitals often changes a share by 10 to 60% of itself, and typically moves a centre by 0.1 eV, or by 0.3 for an early metal's d and 0.7 for a metal's p."}, "notes": ["Our DFT code projects the states on free atoms' orbitals, made orthogonal by Löwdin's method, and our own script averages over energy, so counts and shares are approximate.", "A shell's centre is the mean energy of the middle 80% of its filled states, over all its element's atoms, and its marks are the means around their 10% and 90% points. Its count includes its share of the bonds, so a formally empty shell has one too.", "What a shell has below the lowest energy that is counted, as in the 2s bands of N, O and F, is left out, so its count can be short.", "r²SCAN puts Gd's filled 4f states about 3 eV too high, and its empty ones too low.", "Energies are from the valence-band top, and states are counted down to −12 eV. A shell may have gaps between its marks, so its centre is a mean and needn't be a level. Weight in a distant band can pull a mark far out, and the centre too.", "The shares of the highest filled and the lowest empty state are means over any states that are degenerate with them. Those within 0.3 eV can differ, since a flatter band nearby can outweigh that state.", "The rest of the states lies in shells that aren't named, such as most elements' outer s, or in no orbital, as between the atoms. Most metals' empty p shells aren't projected on, so their neighbours' counts and shares take in part of that weight.", "The d shell of Gd is wide enough to take in part of the neighbours' states, so its weight in the filled states can be too high.", "These states are calculated without spin–orbit coupling, which would split Gd 4f.", "The remaining notes are on the crystal's structure and ground state.", "The gap in r²SCAN is typically 20 to 30% too narrow, by our tests.", "r²SCAN can choose the wrong magnetic order, or give one to a crystal that really has none."], "caution": "The crystal's structure or ground state is in some doubt; see the notes after the results.", "values": {"filled_shells": {"Gd 5d": {"electrons_per_atom": 1.1, "centre_eV": -2.67, "lower_mark_eV": -5.5, "upper_mark_eV": -0.8}, "Gd 4f": {"electrons_per_atom": 7.1, "centre_eV": -2.13, "lower_mark_eV": -2.5, "upper_mark_eV": -1.5}, "B 2p": {"electrons_per_atom": 1.0, "centre_eV": -5.1, "lower_mark_eV": -7.2, "upper_mark_eV": -2.8}, "O 2p": {"electrons_per_atom": 4.9, "centre_eV": -2.48, "lower_mark_eV": -6.1, "upper_mark_eV": -0.5}}, "shares_within_0.3_eV_of_the_valence_band_top_percent": {"O 2p": 87, "Gd 4f": 9, "Gd 5d": 2, "the rest": 2}, "shares_within_0.3_eV_of_the_conduction_band_bottom_percent": {"Gd 4f": 97, "Gd 5d": 1, "O 2p": 1, "the rest": 1}, "shares_of_the_highest_filled_state_percent": {"O 2p": 87, "Gd 4f": 10, "Gd 5d": 2, "the rest": 1}, "shares_of_the_lowest_empty_state_percent": {"Gd 4f": 91, "Gd 5d": 7, "O 2p": 1, "the rest": 1}}, "structure": {"cell": {"a": 11.48, "b": 6.638, "c": 9.675, "beta": 112.89}, "sites": [["Gd", "4c", 0.25, 0.25, 0], ["Gd", "8f", 0.0858, 0.2433, 0.4993], ["B", "4e", 0, 0.8208, 0.25], ["B", "8f", 0.1185, 0.4637, 0.247], ["O", "4e", 0, 0.3692, 0.25], ["O", "8f", 0.0475, 0.0691, 0.8898], ["O", "8f", 0.1062, 0.3105, 0.7479], ["O", "8f", 0.1257, 0.409, 0.1058], ["O", "8f", 0.2205, 0.409, 0.3868]], "relaxed_in": "r²SCAN", "starting_structure": "a calculated one from the Materials Project"}, "ground_state": {"method": "r²SCAN", "program": "our DFT code", "energy_above_hull_meV_per_atom": 0, "magnetic_order": "antiferromagnetic", "kind_of_order_is_decided_in_this_method": false}, "notes_on_the_results": {"notes": ["The remaining notes are on the crystal's structure and ground state.", "The magnetic order is undecided, since the lowest states are too close to rank with confidence.", "The gap depends on the order: in r²SCAN and on the same k-points, another state, with a net moment of 2.3 μB per formula unit, has a gap that is 0.08 eV narrower."]}, "run_times": {"this_property": ["Our DFT code, r²SCAN single point with density of states (30 atoms, 75 k-points, 700-point k-mesh for the density of states, spin-polarised): 11 min on 16 vCPUs (AMD EPYC)."]}}